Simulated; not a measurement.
{"formula": "Y5ScRu6", "space_group": "Immm", "property": "relaxed structure and formation energy", "method": {"name": "r²SCAN", "program": "dft", "known_error": "On alloys and other crystals with few anions or none in our tests, it missed measured formation enthalpies by 0.05 eV per atom and volumes by 1.5% on average. Its competing phases and elements may have used any of our builds. Put on one zero, their energies agreed within 0.13 meV per atom in nine of ten, but about one magnetic run in fifty ended in another state."}, "notes": ["A learned potential took the relaxation's first steps, and DFT finished it. No distortion of lower symmetry was looked for, except any that an order of spins or orbitals brings, so the crystal may be unstable against one.", "The hull is built from a list of measured and predicted phases of these elements, in the same method. Most of those were relaxed by a learned potential and then loosely by DFT, which in a few left the potential's cell as it was.", "In our tests the cohesive energies of 22 transition metals missed by 0.4 eV per atom on average, and a compound carries its elements' errors in proportion.", "The states at the Fermi level are averaged over about 0.1 eV.", "A label such as Y1 counts that element's sites, in the structure's order.", "The formation energy is relative to hcp Y (ferromagnetic in r²SCAN, unlike the real metal; the moments lower that metal by about 40 meV per Y atom), hcp Sc (ferromagnetic in r²SCAN, unlike the real metal; the moments lower that metal by about 40 meV per Sc atom) and hcp Ru.", "Our list of phases has no other structure of this formula, so none was compared."], "values": {"formation_energy_eV_per_atom": -0.318, "energy_above_hull_meV_per_atom": 45, "cohesive_energy_eV_per_atom": 5.52, "band_gap_eV": 0.0, "states_at_fermi_level_per_eV_per_atom": 0.64, "unenhanced_sommerfeld_coefficient_mJ_per_K2_per_mol_of_atoms": 1.52, "density_g_per_cm3": 8.0, "volume_Å3_per_atom": 18.95, "magnetic_order": "none", "dimensions_of_bonding": 3, "is_polar": false, "nearest_neighbours_Å": {"Y–Ru": 2.85, "Sc–Ru": 2.86}, "neighbours": {"Y1": "8 Ru (4 at 2.89 and 4 at 2.94 Å), 4 Y at 3.36 Å and 2 Sc at 3.36 Å", "Y2": "8 Ru (2 at 2.85, 4 at 2.89 and 2 at 3.00 Å), 2 Sc at 3.33 Å and 4 Y (2 at 3.36 and 2 at 3.38 Å)", "Y3": "8 Ru (4 at 2.92, 2 at 2.93 and 2 at 2.94 Å) and 6 Y (4 at 3.36 and 2 at 3.38 Å)", "Sc": "8 Ru (4 at 2.86 and 4 at 2.88 Å) and 6 Y (4 at 3.33 and 2 at 3.36 Å)", "Ru1": "6 Y (2 at 2.85 and 4 at 2.94 Å), 2 Sc at 2.88 Å and 5 Ru (1 at 3.26 and 4 at 3.32 Å)", "Ru2": "1 Sc at 2.86 Å, 7 Y at 2.89 to 3.00 Å and 6 Ru at 3.31 to 3.43 Å"}, "lowest_mixture_of_other_formulas": [{"formula": "Y3Ru2", "space_group": "I4/mmm", "share_of_atoms": 0.521, "formation_energy_eV_per_atom": -0.331, "structure_is_by_analogy": true}, {"formula": "YRu2", "space_group": "P6_3/mmc", "share_of_atoms": 0.312, "formation_energy_eV_per_atom": -0.314, "structure_is_from": "the Materials Project"}, {"formula": "ScRu", "space_group": "Pm-3m", "share_of_atoms": 0.167, "formation_energy_eV_per_atom": -0.559, "structure_is_from": "the Materials Project"}], "energy_above_that_mixture_meV_per_atom": 45}, "structure": {"cell": {"a": 4.745, "b": 6.723, "c": 14.256}, "sites": [["Y", "2a", 0, 0, 0], ["Y", "4i", 0, 0, 0.3359], ["Y", "4j", 0.5, 0, 0.1669], ["Sc", "2d", 0.5, 0, 0.5], ["Ru", "4h", 0, 0.2427, 0.5], ["Ru", "8l", 0, 0.2539, 0.1633]], "relaxed_in": "r²SCAN", "before_relaxation": {"source": "a calculated one from the Alexandria database", "space_group": "Immm", "cell": {"a": 4.794, "b": 6.75, "c": 14.298}, "sites": [["Y", "2a", 0, 0, 0], ["Y", "4i", 0, 0, 0.3356], ["Y", "4j", 0.5, 0, 0.1668], ["Sc", "2d", 0.5, 0, 0.5], ["Ru", "4h", 0, 0.2422, 0.5], ["Ru", "8l", 0, 0.2542, 0.1631]]}}, "notes_on_the_results": {"notes": ["No lower state came from starting with parallel or opposed spins."]}, "run_times": {"relaxation_and_ground_state": ["The learned potential PET-MAD, first guess at the structure, which DFT may not use (12 atoms): 9 s on 4 vCPUs (Intel Xeon).", "r²SCAN single point, 9 runs (12 atoms): from 16 s to 40 s (both of those: 144 k-points, spin-polarised, light settings) on 4 vCPUs, summing to 3.9 min.", "r²SCAN single point, 2 runs: 11 s (24 atoms, 72 k-points, spin-polarised, light settings) and 17 s (12 atoms, 432 k-points) on 16 vCPUs.", "r²SCAN relaxation (12 atoms, 200 k-points, 4 steps): 26 s on 16 vCPUs (Intel Xeon).", "r²SCAN single point with band energies (12 atoms, 192 k-points, bands at 175 k-points): 27 s on 16 vCPUs (Intel Xeon).", "Together these used 38 vCPU-minutes."]}}